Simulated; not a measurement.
{"fragment": "MoO2I2", "formula": "MoO2I2", "covered_by": "Zn*, 16 in the cell, or 14.3 a nm²", "face": "Mo(110)", "about": "Part of a network of reactions for the thermal atomic layer deposition of Mo on itself. The slab was cut from the crystal at rev-vdW-DF2's lattice (a = 3.149 Å), and is 6.7 Å thick, with its lowest 50% of atoms held. In rev-vdW-DF2's tests of this slab with Cl, CO and an adatom, a finer k-mesh than the energies' moved an energy of adsorption by up to 0.03 eV (1.5%), a wider cell (where the site was the same) by 0.02 eV (0.8%), and more held layers by 0.02 eV (0.9%), where the percentages are of those energies' mean size. ", "method": "Plane-wave PAW DFT in our DFT code. rev-vdW-DF2 made the structures and vibrations, from starts that learned potentials proposed, and r²SCAN+rVV10, optB88-vdW and RPBE are single points on those structures. optB88-vdW is close kin to rev-vdW-DF2, so their agreement shows little. RPBE has no dispersion, so it binds large fragments too weakly, to the slab and to each other. A star marks what is adsorbed. Energies are electronic, with no zero-point energy unless they say so. PET-MAD ran with D3 dispersion. The slab is Mo64, with its lowest 32 atoms held, in a cell of 1.12 nm² by 27.5 Å, with a dipole correction. Its k-mesh is 2×2 shifted for structures and 3×3 for energies, which are extrapolated from a Gaussian smearing of 0.2 eV. Each energy had a search for lower electronic states. rev-vdW-DF2's also tested for a magnet, and the other methods have spin only where it found one. In a bond or a structure the slab's atoms are marked (s) and the layer's (l), and z is from the slab's highest atom under the layer alone. Atoms count as bonded within 1.22 times the sum of their covalent radii plus 0.1 Å, and hollows of different stacking aren't told apart. Wavenumbers are with the slab held still, so by the reduced mass the stretch of a bond to one of its atoms is too low, by up to about half where that atom is much the lighter. The layer is held still too, so the stretch of a heavy atom's bond to one of its light atoms can be several times too low. The layer serves as the surface. Its atoms stay near their places in the lowest arrangement found in which all touch the slab, and none of the slab's moves by over about 1.8 Å. Each energy is taken against that layer alone. Whatever the equation names is added to the whole layer. Whether such a layer would form, or last at a process's temperature, isn't tested here.", "the_layer_alone_in_rev-vdW-DF2": {"copies_by_their_bonds": {"Zn to 4 Mo": 16}, "contacts_of_bonding_length_between_copies": {"Zn–Zn": 32}}, "known_errors": ["Against 9 binding energies of H, O and small molecules on Ru, Rh and Ir, derived from measurements, the mean absolute error was 0.33 eV (29% of the mean size) in rev-vdW-DF2, 0.49 (43%) in r²SCAN+rVV10, 0.33 (29%) in optB88-vdW and 0.29 (25%) in RPBE. In rev-vdW-DF2, all of them were too strong. RPBE's error is mostly that of NH₃ and two alkanes, which it binds too weakly or not at all. In rev-vdW-DF2, 7 differences between them of over 0.2 eV (0.61 on average) were 25% off, and 100% had the right sign. So rev-vdW-DF2 missed our pass mark (0.2 eV and 25%, with differences under 50% off and 85% right in sign). Trends between faces are barely tested. No measured case had a halogen, a precursor or a large ligand, or was on Mo or a compound.", "In all 26 whole reactions that were checked against tabulated enthalpies (of metal halides, carbonyls and RuO₄), all four methods put the way from the gaseous precursor to the film too far uphill, by a mean 1.6 to 1.9 eV a molecule (47% to 57% of the mean size). Their spread doesn't show this error, and how it's shared among the steps is unknown.", "That check is of clean faces. Among spectators only two values were checked, water's binding among O on Ru and CO's barrier to burning among O on Rh (with 0.44 of a layer, against the measured 0.5), and the mean absolute error was 0.18 eV (20% of the mean size) in rev-vdW-DF2, 0.33 (37%) in r²SCAN+rVV10, 0.18 (21%) in optB88-vdW and 0.27 (30%) in RPBE. These are too few for a pass.", "A lower arrangement may exist. A fragment that is no step's reactant has seldom had such a start.", "Of 161 random states and tops on covered faces, a search twice as long from another seed found one lower by over 0.1 eV for 29 (18%), by 1.12 eV at most, and only a higher one for 25. It found one for 1 of the 2 that had none.", "In 14 random cases with no spin in the narrower cells, VASP's r²SCAN+rVV10 gave the saddles' heights over their two ends within 0.008 eV of this program's on average (1.0% of their mean size), and 0.04 eV at worst."], "search": "The learned potential PET-MAD relaxed 112 starts, and then 96 changes to the lowest. The starts brought the free molecule down onto the layer, so a lower form may lie behind a barrier. Another learned potential relaxed the lowest again, with more starts. DFT relaxed 6 of the proposed structures. The given state is from one that was taken from the path of a step.", "reaction": "MoO2I2(g) → MoO2I2*", "its_energy_eV": {"covered": {"rev-vdW-DF2": -1.62, "r²SCAN+rVV10": -2.21, "optB88-vdW": -1.72, "RPBE": 0.08, "range": "2.29 eV, 163% of their mean size (0.59 eV without RPBE)", "signs": "differ, but only by RPBE's"}, "clean": {"rev-vdW-DF2": -6.28, "r²SCAN+rVV10": -7.0, "optB88-vdW": -6.14, "RPBE": -4.01}}, "rise_from_the_clean_face_eV": {"rev-vdW-DF2": 4.66, "r²SCAN+rVV10": 4.79, "optB88-vdW": 4.42, "RPBE": 4.09, "range": "0.70 eV, 16% of their mean size (0.37 eV without RPBE)", "signs": "agree"}, "in_rev-vdW-DF2": {"bonded": "Mo to 3 Zn; I to 2 Zn (×2); O to 1 Zn (×2)", "bonded_on_the_clean_face": "Mo to 4 Mo; I to 4 Mo (×2); O to 3 Mo (×2)", "bonds_to_the_slab_Å": {"Mo1–Zn(l)": [2.56, 2.8, 2.8], "I2–Zn(l)": [2.83, 2.92], "I3–Zn(l)": [2.83, 2.93], "O4–Zn(l)": [2.08], "O5–Zn(l)": [2.08]}, "own_bonds_Å": {"Mo1–I2": 3.07, "Mo1–I3": 3.05, "Mo1–O4": 1.77, "Mo1–O5": 1.77}, "bader_charge_e": -1.23, "bader_charges_e": {"Mo1": 1.44, "I2": -0.39, "I3": -0.4, "O4": -0.94, "O5": -0.94}, "work_function_eV": {"the_layer_alone": 4.59, "with_it": 4.81}, "wavenumbers_cm-1": "30 42 45 64 69 82 95 126 158 167 230 272 281 758 798", "structure_Å": "Mo1 0.00 0.00 4.29; I2 0.71 -2.96 4.69; I3 3.01 0.29 4.70; O4 0.08 1.77 4.31; O5 -1.64 -0.68 4.31; Zn(l) 1.03 -0.74 2.06; Zn(l) -1.74 -0.80 2.25; Zn(l) 0.17 1.90 2.24; Zn(l) 2.05 -3.32 2.22; Zn(l) -0.75 -3.44 2.21; Zn(l) 2.99 1.84 2.20; Zn(l) 3.81 -0.84 2.22"}, "doubts": ["Some of these results are doubtful; see the notes after them."], "notes_on_the_results": {"doubts": ["In rev-vdW-DF2 1 of 6 starts of MoO2I2* didn't stay as they were. The lowest of those became MoO2I* + I*, 0.41 eV below the given state, which may be short-lived.", "On PET-MAD 31 of 112 starts of MoO2I2* broke up, so it may split as it lands. Its state is only the lowest that stayed whole.", "On PET-MAD 109 of 112 starts of MoO2I2* on the clean face broke up, so it may split as it lands. Its state is only the lowest that stayed whole."]}, "run_times": ["a search for a fragment's layers with the learned potential PET-MAD (89 atoms): 1,170 s on 16 vCPUs (AMD EPYC).", "anneals by molecular dynamics, and relaxations with a learned potential, and not DFT (80 atoms): 114 s on one shared H100.", "relaxations with a learned potential, and not DFT, 2 runs (80 to 85 atoms): 1 to 31 s each on one shared H100.", "rev-vdW-DF2 relaxation of a slab in our DFT code, 7 runs (80 to 85 atoms): 41 to 1,009 s each on 16 vCPUs (AMD EPYC, Intel Xeon).", "rev-vdW-DF2 single point on a slab in our DFT code, with a search for lower electronic states, 5 runs (80 to 85 atoms): 30 to 542 s each on 16 vCPUs (AMD EPYC).", "a search for a fragment's poses with the learned potential PET-MAD (85 atoms): 559 s on 16 vCPUs (AMD EPYC).", "r²SCAN+rVV10 single point on a slab in our DFT code, with a search for lower electronic states, 2 runs (80 to 85 atoms): 274 to 294 s each on 16 vCPUs (Intel Xeon).", "optB88-vdW single point on a slab in our DFT code, with a search for lower electronic states, 2 runs (80 to 85 atoms): 66 to 138 s each on 16 vCPUs (AMD EPYC, Intel Xeon).", "RPBE single point on a slab in our DFT code, with a search for lower electronic states, 2 runs (80 to 85 atoms): 69 to 232 s each on 16 vCPUs (AMD EPYC, Intel Xeon).", "rev-vdW-DF2 force constants of an adsorbate by finite differences in our DFT code (85 atoms): 814 s on 16 vCPUs (Intel Xeon)."]}